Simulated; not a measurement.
{"formula": "AgIn2SbTe2", "space_group": "Cmc2_1", "property": "band gap", "method": {"name": "HSE06, without phonons or spin–orbit coupling, but for the values that name the coupling", "program": "dft", "known_error": "In our tests on 80 compounds of Cu or Ag, HSE06 missed the measured gap by 0.35 eV on average, and was usually too narrow."}, "notes": ["The change that spin–orbit coupling makes to the gap is from HSE06 made self-consistent with it.", "Coordinates of k are in the reciprocal axes of the conventional cell."], "values": {"band_gap_eV": 0.47, "gap_type": "indirect", "valence_top_at": "zone-boundary point k = (1, 0, 0)", "conduction_bottom_at": "Γ", "least_direct_gap_eV": 0.56, "least_direct_gap_at": "Γ", "band_gap_with_spin_orbit_eV": 0.35, "least_direct_gap_with_spin_orbit_eV": 0.38}, "structure": {"cell": {"a": 13.727, "b": 7.895, "c": 7.571}, "sites": [["Ag", "4a", 0, 0.1789, 0], ["In", "8b", 0.154, 0.3202, 0.4859], ["Sb", "4a", 0, 0.1376, 0.3532], ["Te", "8b", 0.168, 0.3369, 0.8666]], "relaxed_in": "r²SCAN+rVV10", "starting_structure": "a calculated one from the Alexandria database"}, "ground_state": {"method": "r²SCAN+rVV10", "program": "dft", "energy_above_hull_meV_per_atom": 85, "band_gap_eV": 0.24, "band_gap_with_spin_orbit_eV": 0.16, "magnetic_order": "none"}, "notes_on_the_results": {"notes": ["The coupling changes the ground state's gap, and its direct gaps on average, by so little that the bands are taken not to be inverted by it."]}, "run_times": {"this_property": ["HSE06 single point with band energies, 4 runs (12 atoms): from 55 s (3×3×3 k-mesh, bands at 6 k-points) to 91 s (36 k-points, bands at 4 k-points) on 16 vCPUs (AMD EPYC), summing to 4.9 min.", "HSE06 single point, 2 runs (12 atoms): 1.9 min (3×3×3 k-mesh) and 2.0 min (36 k-points) on 16 vCPUs (AMD EPYC).", "HSE06+SOC single point with band energies, 4 runs (12 atoms, 3×3×3 k-mesh): from 6.3 min (bands at 2 k-points) to 20 min (bands at 14 k-points) on 16 vCPUs (AMD EPYC), summing to 62 min.", "Together these used 19 vCPU-hours."]}}